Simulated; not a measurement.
{"formula": "TlPbCrCl6", "space_group": "P312", "property": "magnetic ordering temperature, exchange couplings and magnons", "method": {"name": "r²SCAN+U+rVV10 (U = 1 eV on Cr) fit to collinear orders' energies, with a classical Monte Carlo", "program": "The DFT code and UppASD 6.0.2", "known_error": "On oxides and fluorides with a U it was mostly too low, and came within a quarter of the measured ordering temperature for 7 of 9 in our first test but only 1 of 11 in a second, where it gave 0.1 to 2 times the measured one, and it was far too high for a ferromagnetic iodide."}, "notes": ["These values belong to the calculated collinear order, which may well not be the real one, and another order would have others.", "The couplings are from the energies of collinear orders, with the relaxed crystal held. 10 runs were made, in cells of up to 36 atoms. The k-meshes have 12 to 32 points.", "The Curie–Weiss temperature is much rougher than an ordering temperature, and can have the wrong sign where couplings compete.", "With the same couplings, quantum spins S would have mean-field and Curie–Weiss temperatures (S + 1)/S times as large as these classical ones.", "With a U the couplings and magnons may still be too strong. Classical spins order too low, which can hide that in the temperature.", "The values leave out spin–orbit coupling.", "The remaining notes are on the crystal's structure and ground state.", "In our tests on five chlorides and bromides, the gap in r²SCAN with a U was up to 1.5 eV too narrow.", "r²SCAN+U+rVV10 can choose the wrong magnetic order, or give one to a crystal that really has none."], "caution": "Some of these results are doubtful; see the notes after them.", "structure": {"cell": {"a": 6.957, "c": 6.369}, "sites": [["Tl", "1a", 0, 0, 0], ["Pb", "1d", "1/3", "2/3", 0.5], ["Cr", "1f", "2/3", "1/3", 0.5], ["Cl", "6l", 0.3951, 0.0551, 0.7193]], "relaxed_in": "r²SCAN+U+rVV10 (U = 1 eV on Cr)", "starting_structure": "a calculated one from the Alexandria database"}, "values": {"neel_temperature_K": null}, "ground_state": {"method": "r²SCAN+U+rVV10", "program": "dft", "energy_above_hull_meV_per_atom": 78, "magnetic_order": "antiferromagnetic"}, "notes_on_the_results": {"notes": ["The fit is too poor for any of the figures below to be given as a value. Such a misfit comes from couplings of more than two spins, from orbitals that are filled differently in different orders, or from longer couplings than could be fitted.", "They are fitted to E = −Σ J e·e over pairs of unit vectors, so a positive J favours parallel spins. There are 2 couplings, out to 7.0 Å, which take in those of longer bonds. The fit misses the energies by 0.11 meV per spin, where those energies span 1.5 meV per spin. The spins are Cr 3.0 μB, by the orders' net moments.", "The chief couplings in meV, each with the first atom's number of such neighbours and how their spins lie: Cr–Cr −0.22 (2 at 6.37 Å, opposed), −0.24 (6 at 6.96 Å, 67% opposed).", "All of one atom's couplings add up to: Cr +0.90 meV. In such a sum each counts as positive where it favours this order. In the model, parallel spins lie 1.4 meV per spin above this order, with the structure held.", "Cooled in UppASD, the model ends in a spiral or canted state, 0.12 meV per spin below this order. That gain is 20.7% of the cooled state's energy. In that state the Cr–Cr pairs at 6.96 Å that are parallel in this order have a mean cosine of −0.50, and the Cr–Cr pairs at 6.96 Å that are opposed in this order have a mean cosine of −0.50. The gain is under twice what the fit misses its own energies by, so it doesn't show which state is really lower.", "In a classical Monte Carlo (UppASD) the cooled state orders at 2.5 K, against 4.4 K in mean field. That state isn't the collinear order that was calculated. The Curie–Weiss temperature is −7.1 K for these classical spins."]}, "run_times": {"this_property": ["r²SCAN+U+rVV10 single point, 6 runs (spin-polarised): from 14 s (18 atoms, 24 k-points) to 27 s (36 atoms, 12 k-points) on 16 vCPUs (Intel Xeon), summing to 2.0 min.", "r²SCAN+U+rVV10 single point, 4 runs (18 atoms, spin-polarised): from 15 s (32 k-points) to 22 s (16 k-points) on 4 vCPUs (Intel Xeon), summing to 76 s.", "UppASD, classical Heisenberg Monte Carlo temperature scan with the model's ground state (2 spins and 8 couplings per cell, supercells of some thousands of spins): 22 s on 16 vCPUs (AMD EPYC).", "Together these used 43 vCPU-minutes."]}}